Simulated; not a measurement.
{"formula": "C10H10Cl2N6O2Zn", "space_group": "P2_1/m", "property": "band gap", "method": {"name": "HSE06, without phonons or spin–orbit coupling, but for the values that name the coupling", "program": "dft", "known_error": ""}, "notes": ["Coordinates of k are in the reciprocal axes of the conventional cell."], "structure": {"cell": {"a": 5.226, "b": 19.019, "c": 6.815, "beta": 103.72}, "sites": [["Zn", "2e", 0.1436, 0.25, 0.1977], ["C", "4f", 0.218, 0.6041, 0.7167], ["C", "4f", 0.4103, 0.6506, 0.6853], ["C", "4f", 0.3628, 0.1362, 0.9852], ["C", "4f", 0.4459, 0.5888, 0.042], ["C", "4f", 0.4742, 0.5546, 0.2433], ["O", "4f", 0.3145, 0.0598, 0.6281], ["N", "4f", 0.2355, 0.5734, 0.8947], ["N", "4f", 0.2663, 0.5193, 0.2715], ["N", "4f", 0.3832, 0.1668, 0.1644], ["H", "4f", 0.0477, 0.5928, 0.595], ["H", "4f", 0.0989, 0.5159, 0.1617], ["H", "4f", 0.198, 0.1508, 0.8626], ["H", "4f", 0.2789, 0.0079, 0.4038], ["H", "4f", 0.3973, 0.6757, 0.5405], ["Cl", "2e", 0.1397, 0.25, 0.5194], ["Cl", "2e", 0.8164, 0.25, 0.9276]], "relaxed_in": "r²SCAN+rVV10", "starting_structure": "a measured one from the Crystallography Open Database"}, "values": {"band_gap_eV": 3.83, "gap_type": "indirect, but nearly direct", "valence_top_at": "zone-boundary point k = (0.5, 0, 0)", "conduction_bottom_at": "Γ", "least_direct_gap_eV": 3.85, "least_direct_gap_at": "zone-boundary point k = (0.5, 0, 0)", "band_gap_with_spin_orbit_eV": 3.83}, "ground_state": {"method": "r²SCAN+rVV10", "program": "dft", "energy_above_hull_meV_per_atom": 194, "band_gap_eV": 2.78, "magnetic_order": "none"}, "notes_on_the_results": {"notes": ["Spin–orbit coupling doesn't change the gap in r²SCAN on this structure, and so is taken not to change HSE06's.", "The remaining notes are on the crystal's structure and ground state.", "Its volume ends 7% smaller than in the measured structure from which it began. The calculation leaves out thermal and zero-point expansion."]}, "run_times": {"this_property": ["HSE06 single point with band energies (62 atoms, 18 k-points, bands at 7 k-points): 50 s on 32 vCPUs (AMD EPYC).", "r²SCAN single point, 2 runs (62 atoms): 12 s (16 k-points) and 25 s (60 k-points) on 16 vCPUs (Intel Xeon).", "r²SCAN single point with band energies, 2 runs (62 atoms, 16 k-points): 25 s (bands at 20 k-points) and 36 s (bands at 51 k-points) on 16 vCPUs.", "r²SCAN+SOC single point with band energies (62 atoms, 16 k-points, with a search for the band edges over many further k-points): 35 s on 16 vCPUs (Intel Xeon).", "Together these used 62 vCPU-minutes.", "Of these, the runs added for a study of the band edges with spin–orbit coupling (methods run: r²SCAN, r²SCAN+SOC) used 35 vCPU-minutes.", "A calculation may also rest on runs that weren't added for it."]}}